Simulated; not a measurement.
{"formula": "Sr4Al6WO16", "space_group": "I-43m", "property": "refractive index and optical absorption", "method": {"name": "r²SCAN by independent particles, moved to HSE06's gap, without excitons, local fields, phonons or spin–orbit coupling", "program": "dft", "known_error": "In our tests on 54 crystals with direct gaps over 1.2 eV, it missed the refractive index measured below the gap by 3% on average, while Abbe numbers were about a quarter too high, and absorption near the edge was often only half the measured."}, "notes": ["If p, d or f levels of W form a band edge, spin–orbit coupling mixes them, which can brighten a weak or forbidden transition, though not one that parity forbids.", "The onsets share the error of HSE06's gap. In our tests on 35 oxides of early transition metals to which it gave over 4 eV, HSE06's gap was always wider than the measured one, mostly an edge of absorption, by 1.0 eV on average.", "The remaining notes are on the crystal's structure and ground state.", "In a wide-gap oxide of Ti, V, Nb, Ta, Mo or W, the gap in r²SCAN is typically 0 to 15% below the measured edge of absorption, by our tests."], "values": {"refractive_index_at_long_wavelengths": 1.62, "electronic_permittivity": 2.63, "refractive_index_at_589_nm": 1.64, "abbe_number": 51, "onset_of_direct_absorption_at_1_per_μm_eV": 6.14, "onset_above_band_gap_eV": 0.91, "onset_of_direct_absorption_at_10_per_μm_eV": 6.51, "direct_absorption_at_589_nm_per_μm": 0, "efficiency_of_an_ideal_solar_cell_0.5_μm_thick_by_direct_absorption_percent": 0.0}, "structure": {"cell": {"a": 9.532}, "sites": [["Sr", "8c", 0.2467, 0.2467, 0.2467], ["Al", "12d", 0.25, 0.5, 0], ["W", "2a", 0, 0, 0], ["O", "8c", 0.3927, 0.3927, 0.3927], ["O", "24g", 0.1582, 0.1582, 0.4953]], "relaxed_in": "r²SCAN", "starting_structure": "a calculated one from the Materials Project"}, "ground_state": {"method": "r²SCAN", "program": "dft", "energy_above_hull_meV_per_atom": 21, "magnetic_order": "none"}, "notes_on_the_results": {"notes": ["Every transition is moved up by 1.06 eV, which makes the least direct gap 5.22 eV, as in HSE06. That is also its band gap.", "The transition across r²SCAN's least direct gap, at Γ, is forbidden or nearly so: its Kane energy 2|p|²/m is under 0.01 eV. The first transition at that point whose mean Kane energy is 1 eV or more lies 0.86 eV higher.", "Direct absorption that is under 1 per μm, but can still matter in a thick piece, begins at the least direct gap of 5.22 eV.", "Up to 12 eV, the mean ε₂, smoothed, has peaks of 1.9 at 7.0 eV, 1.6 at 7.9 eV, 2.0 at 9.0 eV and 6.0 at 10.3 eV."]}, "run_times": {"this_property": ["HSE06 single point (27 atoms, 3×3×3 k-mesh): 23 s on 16 vCPUs (AMD EPYC).", "r²SCAN single point with independent-particle optics, 2 runs (27 atoms, 4×4×4 k-mesh): 21 s (1 k-point for the optics, 75 empty bands) and 3.6 min (114 empty bands) on 4 vCPUs (AMD EPYC).", "Together these used 22 vCPU-minutes."]}}